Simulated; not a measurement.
{"step": "Si–H → H in one of that atom's back bonds, in a cell of charge −1", "site": "a dangling bond on Si, backed by two Si and one O", "place": "0.4 Å into the Si from interface 1, the upper (001) face of Si under HfO₂", "stack": "HfO₂ on Si(001)", "series": ["H that leaves one passivated site, to end in a back bond (at H113, a dangling bond on Si, backed by two Si and one O) in a stack of HfO₂ on Si(001), by the charge", "the step X–H → H in one of that atom's back bonds, in a cell of charge −1 (X is the site's own atom), at the dangling bonds in a stack of HfO₂ on Si(001)"], "model": "The clean cell has 237 atoms and is 10.9 × 10.9 Å in the plane. It repeats 17 Å of Si and 14 Å of amorphous HfO₂, with no vacuum. The cell is a periodic stack of 17 Å of Si(001), at its own r²SCAN lattice in the plane, and 14 Å of amorphous HfO₂, of about 10.0 g/cm³. The channel's two faces have 24 Si–O and 4 Si–H bonds, and 2 Si–Si between their own atoms. The film has just enough oxygen to close every shell. The learned potentials NEP89 and PET-MAD melted the film and cooled it over about 160 ps, with restraints that kept the faces' chosen bonds, the layers and a small dipole, and kept it from crystallising. It was chosen from several such quenches for a clean gap and a weak field in the channel, in r²SCAN. r²SCAN made and undid 24 defects in it, to let it settle, and relaxed its atoms and its period. A real interface has many local structures, and this is only one model.", "method": "Plane-wave PAW DFT in our DFT code, with waves that fade out about a cutoff of 510 eV and end at 561, the one k-point (¼, ¼, ¼) and 0.01 eV of Gaussian smearing. A model of springs sketched routes for this step, with its possible partners and the sides from which they meet. A learned potential followed those, and proposed 2 routes. The meta-GGA r²SCAN took a single point at each one's top, and relaxed the ends of each, with all atoms free in a fixed lattice. It ran a climbing-image nudged elastic band of five inner images on 2 of them, and the one with about the lowest top is given, with a preference for the named bonds and for low ends. The values in the screened hybrid HSE06 and the double range-separated hybrid HISS are single points on r²SCAN's structures. A charge's periodic images are removed by this study's own solution of Komsa and Pasquarello's model for layered dielectrics. A band edge is the bulk's in the same functional, lined up by the potential in its layer. Every functional's start, top and end were solved with a search for lower electronic states. This is one step at one site of one model, and another mechanism can be lower. The energies have no vibrations, tunnelling or temperature.", "known_errors": "Against 10 measured activation energies of H₂'s reaction with dangling bonds and of the H's loss, with zero-point terms, HSE06 was 0.35 eV off on average (16% of their size). That missed our marks, but beat predicting no change between like cases. The others' mean misses were: HISS 0.36 eV (17%), r²SCAN 0.39 eV (18%). At the Si and Ge of a channel, its barriers counted from H₂ in the gas were on average 0.33 eV too low (21%), and its energies to free an H atom 0.48 eV too high (18%). Some of the measured barriers count from H₂ dissolved in the oxide, which could move that first error by 0.1 eV (6%) either way. Those are all in Si, SiGe, SiC or SiO₂, and no other material's, passivant's or step's energy was checked. This stack's HSE06 barrier for holes from Si into amorphous HfO₂, as a mean over its interfaces, is 0.20 eV (8%) under the median of 6 laboratories' measurements, which span 0.6 eV. This stack's HSE06 barrier for electrons from the valence edge of Si into amorphous HfO₂, as a mean over its interfaces, is 0.07 eV (2%) under one laboratory's measurement. In 162 cases drawn at random, a wider search from another seed found a top over 0.1 eV lower in r²SCAN for 11, by up to 1.05 eV (65% of its barrier). In 124 cases, VASP's r²SCAN barrier on the same structures differed by 0.01 eV on average (0.9%).", "notes": ["The hybrids' values are single points on r²SCAN's path.", "In HSE06, HISS and r²SCAN throughout the step a carrier stays in the stack's own bands, or on atoms further from the site, so the reacting atoms have another charge than the cell's, and the energies have no correction."], "conventions": "The reaction energy is the end's less the start's. Each is this route's own local minimum, with the reactants or the products side by side, and their lowest form can lie well under it. Atoms keep their numbers in the clean stack, but for added ones and the site's own H, which follow those, and z runs across the layers. Each near atom is given in one periodic image, so a bond may cross the cell's edge. An IAO charge is an atom's charge in our DFT code's intrinsic atomic orbitals. This thin cell's gap is wider than the bulk's, so it can hold a carrier on atoms that it would leave in a thick layer.", "bonds_in_r²SCAN": {"broken": ["Si94–Si102"], "formed": ["Si94–H238"]}, "barrier_eV": {"HSE06": 1.96, "HISS": 2.16, "r²SCAN": 1.85}, "reverse_barrier_eV": {"HSE06": 0.07, "HISS": 0.12, "r²SCAN": 0.05}, "reaction_energy_eV": {"HSE06": 1.88, "HISS": 2.04, "r²SCAN": 1.8}, "agreement_of_the_functionals": {"spread_of_the_barrier": "0.31 eV, or 16% of HSE06's barrier", "all_give_the_reaction_energy_one_sign": true}, "paths": {"r²SCAN": {"distance_along_it_angstrom": [0.0, 0.42, 0.91, 1.38, 1.82, 2.12, 2.35], "uncorrected_energy_eV": [0.0, 0.07, 0.52, 1.51, 1.85, 1.82, 1.8], "lengths_angstrom": {"Si94–Si102": [2.36, 2.34, 2.37, 2.63, 2.91, 3.06, 3.16], "Si94–H238": [3.19, 2.99, 2.57, 2.18, 1.86, 1.69, 1.63]}}}, "hydrogen's_vibrations_in_r²SCAN": {"moving_atoms_with_all_others_held": ["H238"], "harmonic_modes_per_cm": {"start": [637, 763, 2162], "top": ["174i", 755, 1774], "end": [639, 812, 1526]}, "zero_point_energy_to_add_eV": {"barrier": {"H": -0.064, "D": -0.045}, "reverse_barrier": {"H": -0.028, "D": -0.02}, "reaction_energy": {"H": -0.036, "D": -0.026}}}, "rates": {"about": "Estimates as (kT/h) exp(−barrier/kT), with any zero-point term above, and with no entropy or tunnelling. They are for atoms that already lie as at that end, so the supply of a reactant isn't in them. A barrier under 0.15 eV has none, nor has a path with no top between its ends, or an end that is held or that lies over a dip. The isotope ratio is from the harmonic partition functions of the modes above. An error of 0.1 eV is a factor of 18 at 125 °C, and of 6 at 400 °C.", "forward at 125 °C": {"log10_per_second": {"HSE06": -11.1, "HISS": -13.6, "r²SCAN": -9.7}, "spread_in_decades": 3.9, "rate_over_that_with_D_for_every_moving_H": 1.9}, "forward at 400 °C": {"log10_per_second": {"HSE06": -1.0, "HISS": -2.5, "r²SCAN": -0.2}, "spread_in_decades": 2.3, "rate_over_that_with_D_for_every_moving_H": 1.6}}, "electrons_in_HSE06": {"gap of Si, eV": 1.13, "start": {"iao_charges": {"H238": -0.11, "Si102": 0.66, "Si94": -0.15}, "hirshfeld_spins": {"Si83": 0.03, "Si75": 0.03, "Si80": 0.03, "Si86": 0.03}}, "top": {"iao_charges": {"H238": -0.07, "Si102": 0.49, "Si94": -0.03}, "hirshfeld_spins": {"Si83": 0.03, "Si80": 0.03, "Si86": 0.03, "Si75": 0.03}}, "end": {"iao_charges": {"H238": -0.11, "Si102": 0.46, "Si94": 0.06}, "hirshfeld_spins": {"Si83": 0.03, "Si86": 0.03, "Si75": 0.03, "Si80": 0.03}}}, "ends_in_r²SCAN": {"start": [{"atom": "H238", "bonds_angstrom": {"Si102": 1.485}}, {"atom": "Si102", "bonds_angstrom": {"H238": 1.485, "O107": 1.674, "Si93": 2.355, "Si94": 2.356}, "bond_angles_degrees": [106.6, 107.1, 109.3, 110.1, 110.2, 113.5]}, {"atom": "Si94", "bonds_angstrom": {"Si97": 2.306, "Si86": 2.329, "Si102": 2.356, "Si81": 2.364}, "bond_angles_degrees": [102.7, 105.0, 106.0, 111.4, 111.4, 118.8]}], "end": [{"atom": "H238", "bonds_angstrom": {"Si94": 1.63, "Si102": 1.68}, "bond_angles_degrees": [145.7]}, {"atom": "Si102", "bonds_angstrom": {"H238": 1.68, "O107": 1.686, "Si93": 2.448}, "bond_angles_degrees": [96.5, 100.1, 108.2]}, {"atom": "Si94", "bonds_angstrom": {"H238": 1.63, "Si97": 2.303, "Si86": 2.326, "Si81": 2.341}, "bond_angles_degrees": [88.6, 104.6, 108.6, 114.7, 115.9, 121.9]}]}, "near_atoms_in_r²SCAN_angstrom": {"start": {"H238": [-0.55, 0.77, 0.95], "Si102": [-1.25, 0.23, -0.24], "Si94": [0.31, -0.74, -1.72], "O108": [1.67, -1.63, 1.0], "O107": [-2.29, -0.96, 0.32], "Si97": [1.4, -2.35, -0.47], "O139": [-0.85, -1.16, 2.87], "O227": [1.65, 0.78, 2.77], "Si93": [-2.33, 1.96, -1.41], "O106": [0.25, -3.46, 0.18], "Si81": [1.84, 0.66, -2.85], "Si86": [-0.94, -2.01, -3.22], "Si101": [-3.37, -2.08, -0.27], "O199": [-0.43, 1.72, 3.62], "O110": [1.94, 3.36, 1.21], "Hf146": [1.19, 2.81, 2.94], "O177": [-2.96, 0.96, 3.02], "Hf185": [0.28, -0.04, 4.35], "Si95": [-2.25, -3.35, -1.87], "Si78": [0.44, 2.0, -4.22], "Si85": [-3.66, 0.63, -2.88], "Si103": [-3.78, 3.14, 0.08], "Hf163": [-2.11, 2.91, 3.41], "O105": [-4.89, 1.96, 0.58], "Si73": [3.16, -0.74, -4.22], "Si80": [0.43, -3.46, -4.42]}, "top, those over 0.1 Å from the start": {"H238": [0.0, 0.0, 0.0], "Si102": [-1.46, 0.45, 0.31], "O107": [-2.36, -0.95, 0.44]}, "end, those over 0.1 Å from the start": {"H238": [-0.1, -0.06, -0.42], "Si102": [-1.45, 0.49, 0.41], "Si94": [0.44, -0.78, -1.78], "O107": [-2.37, -0.92, 0.45]}}, "other_routes_in_r²SCAN": ["Its top lies 0.07 eV over the given one's."], "run_times": ["r²SCAN relaxation in our DFT code (237 atoms): 120 s on 16 vCPUs (AMD EPYC).", "r²SCAN single point with a search for lower states in our DFT code, 4 runs (237 atoms): 243 to 1,413 s each on 16 vCPUs (AMD EPYC, Intel Xeon).", "sketches of the reaction's routes from a model of springs: 3 s on 2 vCPUs (Intel Xeon).", "searches for saddles and their ends with a learned potential, and not DFT (237 atoms): 12 s on one shared H100.", "r²SCAN single point in our DFT code, 2 runs (237 atoms): 223 to 231 s each on 16 vCPUs (AMD EPYC 9755, Intel Xeon 6975P-C).", "r²SCAN relaxation of a reaction's end in our DFT code, 4 runs (237 atoms): 270 to 314 s each on 16 vCPUs (AMD EPYC, Intel Xeon).", "r²SCAN elastic band in our DFT code, 2 runs (237 atoms): 1,292 to 1,355 s each on 32 vCPUs (AMD EPYC).", "HSE06 single point with a search for lower states in our DFT code, 2 runs (237 atoms): 1,850 to 2,864 s each on 32 vCPUs (AMD EPYC, AMD EPYC 9755).", "HSE06 single point with a search for lower states in our DFT code, 2 runs (237 atoms): 73 to 74 s each on one H100.", "HISS single point with a search for lower states in our DFT code, 4 runs (237 atoms): 79 to 102 s each on one H100.", "r²SCAN displacements of hydrogen in our DFT code, 3 runs (237 atoms): 440 to 1,138 s each on 16 vCPUs (AMD EPYC, Intel Xeon Platinum 8488C)."]}